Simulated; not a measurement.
{"formula": "AgCd2AlO4", "space_group": "I-42m", "property": "point defect", "of": {"defect": "Co on Al's site"}, "method": {"name": "r²SCAN supercell at one k-point, searched from several starting structures in PBEsol, relaxed in VASP, given its energies by single points in our DFT code, corrected for its size, and set against HSE06's band edges", "program": "VASP 6.6.1 for the supercells' structures, with our DFT code for their energies, our DFT code for the band edges and the permittivity, and pydefect 0.10.1 for the correction", "known_error": "Twenty-nine levels of Ti to Cu, nearly all in tetrahedral semiconductors, were 0.2 eV from measured ones on average, but both in gaps of over 3.5 eV were 0.8 too high; formation energies were 0.5 eV off for Schottky and Frenkel pairs, nearly all in halides, and a like calculation of neutral oxygen vacancies was 0.8 eV off. All those tests but the oxygen vacancies' had VASP's energies for the supercells, and not our DFT code's. The cells weren't relaxed again in our DFT code, which would usually change the energies only slightly. A capture's relaxation and emission peak are more sensitive to that."}, "notes": ["Charges from +2 to −2 were calculated, in a supercell of 64 atoms whose images lie 10.2 Å apart. There, at one mean-value k-point, away from Γ, VASP relaxed 26 defect structures with PBEsol, and then, with r²SCAN, the best at each charge that the defect held. A relaxation stops, often at its first step in the second functional, once it is predicted to gain under 4 meV more in the first or 8 meV in the second, and that gain is counted. One that runs out of steps may have up to 50 meV left. The size correction (after Kumagai and Oba) uses a static permittivity of 9.7 to 19.1 by axis.", "Where Co has a partly filled d or f shell, its levels are less sure, since r²SCAN misplaces such a shell.", "An electron that might trap itself beside it wasn't sought. Only the nearest neighbours are listed, so longer bonds may be left out.", "The remaining notes are on the crystal's structure and ground state.", "r²SCAN puts Cu's and Ag's filled d levels too high, so such a compound's gap is typically 0.8 to 1.5 eV too narrow, and can close."], "caution": "Some of these results are doubtful; see the notes after them.", "structure": {"cell": {"a": 5.116, "c": 8.756}, "sites": [["Ag", "2a", 0, 0, 0], ["Cd", "4d", 0, 0.5, 0.25], ["Al", "2b", 0, 0, 0.5], ["O", "8i", 0.2011, 0.2011, 0.3854]], "relaxed_in": "r²SCAN", "starting_structure": "a calculated one from the Alexandria database"}, "values": {"host_band_gap_eV": 1.36, "stable_charges": [1, 0], "transition_levels": [{"charges": "+1/0", "above_valence_band_eV": 1.21, "below_conduction_band_eV": 0.15}], "formation_energy_with_fermi_level_at_valence_band_top_eV": {"+2": -0.01, "+1": -0.29, "0": 0.92}, "formation_energy_with_fermi_level_in_mid_gap_eV": 0.39, "growth_for_these_energies": {"chemical_potentials_from_elements_at_0_K_eV": {"Co": -2.15, "Al": -6.89}, "in_equilibrium_with": ["the phases into which the crystal would decompose, in its place", "elemental Ag", "solid AgAlO₂ from the Materials Project", "solid Al₂O₃ from the Materials Project", "solid AgCoO₂ from the Materials Project"]}, "unpaired_electrons": {"+1": 5, "0": 4}, "capture_of_a_carrier": {"charge_before": 0, "captures": "hole", "zero_phonon_line_eV": 1.21, "relaxation_energy_eV": null, "mean_phonon_energy_meV": null, "huang_rhys_factor": null, "classical_barrier_to_nonradiative_capture_eV": null, "emission_peak_if_radiative_eV": null, "emission_width_at_300_K_eV": null}}, "ground_state": {"method": "r²SCAN", "program": "our DFT code", "energy_above_hull_meV_per_atom": 93, "magnetic_order": "none"}, "notes_on_the_results": {"notes": ["Aligned by the mean electrostatic potential, HSE06's valence-band top lies 0.81 eV below r²SCAN's, and its conduction-band bottom 0.30 eV above r²SCAN's, whose gap is 0.25 eV with the supercell's settings. Unless it is said below, a deep level stays put while those edges move, so its depth changes by that edge's shift.", "The formation energies and levels are from single points in our DFT code with r²SCAN, at the same k-point, on the structures that VASP relaxed: the perfect cell's and the defect's at charges of +2, +1 and 0. The elements' energies are our DFT code's too, as the chemical potentials are. The structures, the spins, the orbitals that decide which states count and the relaxation that follows a capture are VASP's. So are r²SCAN's own gap and band edges above, and the energy by which the perfect crystal traps a carrier, which therefore compares only roughly with the energies here. Any other structure's energy is VASP's, plus the two codes' difference at the nearest of those charges.", "At a charge of 0, with four unpaired electrons and 77% of the atoms' spin on one Co, it has 4 O at 1.85 Å, where Al had 4 O at 1.77 Å. At a charge of +1, with five unpaired electrons and 65% of the atoms' spin on one Co, it has 4 O at 1.81 Å, where Al had 4 O at 1.77 Å.", "By these energies the crystal can't form from O₂ at 1000 K and 1 bar (−1.10 eV for O), so, of the growths that its competing phases allow, the one that needs the least of that gas is taken, whether or not it is the best. These energies put the crystal 93 meV per atom above its competing phases of other formulas, so it is taken as level with them, which narrows the chemical potentials' range or fixes them.", "At a charge of 0 the defect can capture a hole from the valence-band top, which frees 1.21 eV. The energy that the atoms then give to phonons is uncertain, since before they move the captured carrier may lie partly in a band, so it isn't given, and nor is what follows from it. Any error in HSE06's gap passes into these energies. Transitions within Co's own d or f shells weren't calculated. The hole is taken from its band's edge, though by this method it first traps itself in this crystal, by 0.47 eV, which would lower the zero-phonon line by as much.", "With the Fermi level less than 0.29 eV above the valence-band top its energy is below zero, so it would form until it had pushed the Fermi level back. No growth is in equilibrium with so unstable a crystal. Its own atoms' chemical potentials are on average 0.09 eV higher than those that are used, and one element's may be many times that, which would shift the formation energies, but not the levels."]}, "run_times": {"this_property": ["Our DFT code, r²SCAN single point (8 atoms, 75 k-points): 6 s on 4 vCPUs (AMD EPYC).", "Our DFT code, HSE06 single point with band energies (8 atoms, 147 k-points, bands at 2 k-points): 8.9 min on 16 vCPUs (AMD EPYC).", "Our DFT code, r²SCAN single point with band energies (8 atoms, 6×6×6 k-mesh, bands at 4 k-points): 7 s on 4 vCPUs (AMD EPYC).", "Our DFT code, r²SCAN DFPT Γ-point phonons, permittivity and Born charges with their ground state (8 atoms, 300 k-points, 9×9×9 k-mesh for the density and further k-points of its own for the field's response): 67 s on 16 vCPUs (AMD EPYC).", "Our DFT code, r²SCAN DFPT Γ-point phonons with their ground state (8 atoms, 12×12×12 k-mesh): 79 s on 16 vCPUs (AMD EPYC).", "pydefect, finite-size charge corrections, 31 runs: 2 to 3 s each on 4 vCPUs (AMD EPYC), summing to 78 s.", "Our DFT code, r²SCAN single point, 4 runs (64 atoms, 1 k-point): from 45 s (spin-polarised) to 1.7 min (spin-polarised, charged cell) on 4 vCPUs (Intel Xeon), summing to 4.5 min.", "Its runs, timed or not, include those on the perfect crystal, and any on an element, but not those behind its hull of competing phases."]}}